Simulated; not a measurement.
{"formula": "CaAg2SiTe4", "space_group": "I222", "property": "band gap", "method": {"name": "HSE06, without phonons or spin–orbit coupling, but for the values that name the coupling", "program": "dft", "known_error": "In our tests HSE06 closed several narrow gaps, of up to 0.3 eV, and an optical one of 0.75 eV. A zero can also be false where the real crystal has a lower symmetry."}, "notes": ["The calculation keeps the crystal's symmetry, so it could miss a gap that needs orbitals or charges to order, or atoms to pair.", "The change that spin–orbit coupling makes to the gap is from HSE06 made self-consistent with it.", "A gap that the coupling opens usually lies between inverted bands.", "The remaining notes are on the crystal's structure and ground state.", "r²SCAN+rVV10 puts Cu's and Ag's filled d levels too high, so such a compound's gap is typically 0.6 to 1.1 eV too narrow, and can close."], "structure": {"cell": {"a": 7.522, "b": 7.887, "c": 7.908}, "sites": [["Ag", "4g", 0, 0.3125, 0], ["Ca", "2b", 0.5, 0, 0], ["Si", "2c", 0, 0, 0.5], ["Te", "8k", 0.1938, 0.1814, 0.3131]], "relaxed_in": "r²SCAN+rVV10", "starting_structure": "a calculated one from the Alexandria database"}, "values": {"band_gap_eV": 0.0, "band_gap_with_spin_orbit_eV": 0.12}, "ground_state": {"method": "r²SCAN+rVV10", "program": "dft", "energy_above_hull_meV_per_atom": 70, "band_gap_eV": 0.0, "band_gap_with_spin_orbit_eV": 0.0, "magnetic_order": "none"}, "notes_on_the_results": {"notes": ["The bands touch, cross or nearly do, so any gap is under 0.05 eV.", "The band edges aren't followed once the gap has closed, so how far the bands overlap or have crossed is unknown."]}, "run_times": {"this_property": ["HSE06 single point with band energies, 4 runs (8 atoms, 4×4×4 k-mesh): from 25 s (bands at 4 k-points) to 39 s (bands at 15 k-points) on 16 vCPUs (AMD EPYC), summing to 2.0 min.", "HSE06 single point (8 atoms, 4×4×4 k-mesh): 19 s on 16 vCPUs (AMD EPYC).", "HSE06+SOC single point with band energies, 5 runs (8 atoms, 4×4×4 k-mesh): from 2.5 min (bands at 4 k-points) to 3.5 min (bands at 15 k-points) on 32 vCPUs (AMD EPYC), summing to 16 min.", "Together these used 9.3 vCPU-hours."]}}